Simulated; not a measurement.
{"formula": "Zr5Te4", "space_group": "I4/m", "property": "relaxed structure and formation energy", "method": {"name": "r²SCAN", "program": "dft", "known_error": "On compounds other than oxides and halides in our tests, it missed measured formation enthalpies by 0.06 eV per atom and volumes by 1.6% on average. Its competing phases and elements may have used any of our builds. Put on one zero, their energies agreed within 0.13 meV per atom in nine of ten, but about one magnetic run in fifty ended in another state."}, "notes": ["A learned potential took the relaxation's first steps, and DFT finished it. No distortion of lower symmetry was looked for, except any that an order of spins or orbitals brings, so the crystal may be unstable against one.", "The values with spin–orbit coupling rest on a further run, with no atom moved. All the others leave it out.", "The hull is built from a list of measured and predicted phases of these elements, in the same method. Most of those were relaxed by a learned potential and then loosely by DFT, which in a few left the potential's cell as it was.", "In our tests the cohesive energies of 22 transition metals missed by 0.4 eV per atom on average, and a compound carries its elements' errors in proportion.", "The states at the Fermi level are averaged over about 0.1 eV.", "A label such as Zr1 counts that element's sites, in the structure's order.", "The formation energy is relative to ω-Zr (lower in r²SCAN than its usual form) and trigonal Te.", "Our list of phases has no other structure of this formula, so none was compared."], "structure": {"cell": {"a": 10.862, "c": 3.882}, "sites": [["Zr", "2a", 0, 0, 0], ["Zr", "8h", 0.3091, 0.3691, 0], ["Te", "8h", 0.0529, 0.2794, 0]], "relaxed_in": "r²SCAN", "before_relaxation": {"source": "a measured one from the Crystallography Open Database", "space_group": "I4/m", "cell": {"a": 10.766, "c": 3.842}, "sites": [["Zr", "2a", 0, 0, 0], ["Zr", "8h", 0.3088, 0.3677, 0], ["Te", "8h", 0.0513, 0.2821, 0]]}}, "values": {"formation_energy_eV_per_atom": -0.961, "energy_above_hull_meV_per_atom": 0, "cohesive_energy_eV_per_atom": 5.13, "band_gap_eV": 0.0, "states_at_fermi_level_per_eV_per_atom": 0.62, "unenhanced_sommerfeld_coefficient_mJ_per_K2_per_mol_of_atoms": 1.47, "density_g_per_cm3": 7.01, "volume_Å3_per_atom": 25.44, "magnetic_order": "none", "formation_energy_with_spin_orbit_eV_per_atom": -0.953, "band_gap_with_spin_orbit_eV": 0.0, "states_at_fermi_level_with_spin_orbit_per_eV_per_atom": 0.62, "dimensions_of_bonding": 3, "is_polar": false, "nearest_neighbours_Å": {"Zr–Te": 2.94}, "neighbours": {"Zr1": "4 Te at 3.09 Å and 8 Zr at 3.18 Å", "Zr2": "5 Te (2 at 2.94 and 3 at 2.95 Å) and 6 Zr (2 at 3.18, 2 at 3.48 and 2 at 3.55 Å)", "Te": "6 Zr (2 at 2.94, 3 at 2.95 and 1 at 3.09 Å)"}, "lowest_mixture_of_other_formulas": [{"formula": "ZrTe", "space_group": "P-6m2", "share_of_atoms": 0.667, "formation_energy_eV_per_atom": -1.039, "structure_is_from": "the Materials Project"}, {"formula": "Zr2Te", "space_group": "Pnma", "share_of_atoms": 0.333, "formation_energy_eV_per_atom": -0.741, "structure_is_from": "the Materials Project"}], "energy_above_that_mixture_meV_per_atom": -21}, "measured": ["Measured at an unlisted temperature: a = 10.766 Å and c = 3.842 Å (Örlygsson and Harbrecht, Zeitschrift für Kristallographie - New Crystal Structures 214, 5, 1999; COD 8101423). The relaxed volume is 2.9% larger. In the measured cell, the relaxed fractional coordinates put every atom within 0.04 Å of its measured place.", "Measured: volume 24.74 Å³/atom (293 K, diffraction)."], "notes_on_the_results": {"notes": ["Through its 4 Te, Zr1 shares edges with 8 Zr, and corners with 4 Zr (Zr–Te–Zr 120°). Through its 5 Te, Zr2 shares edges with 8 Zr, and corners with 9 Zr (Zr–Te–Zr 120 to 138°).", "The relaxed crystal is itself among the listed phases, one from the Materials Project, and the Materials Project or the COD lists a sample in its space group.", "No lower state came from starting with parallel or opposed spins. The first, coarse run had moments, which died in the relaxation."]}, "run_times": {"relaxation_and_ground_state": ["r²SCAN single point, 12 runs: from 7 s (9 atoms, 160 k-points, light settings) to 64 s (9 atoms, 160 k-points, spin-polarised, light settings) on 4 vCPUs, summing to 4.8 min.", "r²SCAN single point (18 atoms, 96 k-points, spin-polarised, light settings): 23 s on 16 vCPUs (AMD EPYC).", "r²SCAN relaxation (9 atoms, 160 k-points, spin-polarised, 6 steps): 12 s on 16 vCPUs (AMD EPYC).", "r²SCAN relaxation (9 atoms, 160 k-points, spin-polarised, 6 steps): 34 s on 4 vCPUs (Intel Xeon 6975P-C).", "r²SCAN single point with band energies (9 atoms, 192 k-points, bands at 166 k-points): 13 s on 16 vCPUs (Intel Xeon).", "r²SCAN single point with density of states (9 atoms, 81 k-points, 648-point k-mesh for the density of states): 25 s on 4 vCPUs (Intel Xeon Platinum 8375C).", "r²SCAN+SOC single point with density of states (9 atoms, 81 k-points, 648-point k-mesh for the density of states): 38 s on 4 vCPUs (AMD EPYC 9R45).", "Together these used 39 vCPU-minutes."]}}